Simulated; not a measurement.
{"formula": "Sr2InMoO6", "space_group": "P2_1/c", "property": "effective masses", "method": {"name": "r²SCAN+U without spin–orbit coupling or phonons, as the bare bands' conductivity masses, averaged over each edge's carriers at 300 K", "program": "The DFT code and BoltzTraP2 26.3.1"}, "notes": ["A carrier's mass is the harmonic mean over directions.", "The distance to the next band is the least at one k-point, among the states within 0.1 eV of the edge.", "A density-of-states mass is that of one band with both spins which would hold as many carriers.", "Spin–orbit coupling on its heavy atoms can change the masses markedly.", "The moments are held in their order, which a real crystal may have lost at 300 K. Another order, even of nearly the same energy, can halve or double a heavy mass.", "These masses can depend strongly on the U, and with the same U two codes differed by a quarter in one of our tests. Real carriers in such a crystal may hop as small polarons, which are left out.", "Coordinates of k are in the reciprocal axes of the conventional cell.", "The remaining notes are on the crystal's structure and ground state.", "The gap in r²SCAN+U may be too narrow, but a U on Mo or W can also open a gap in a crystal that is really a metal.", "r²SCAN+U can choose the wrong magnetic order, or give one to a crystal that really has none.", "A U can give moments to a compound with one d electron that really has none, as it does the metal SrVO₃, and VO₂, whose ions really pair."], "caution": "Some of these results are doubtful; see the notes after them.", "structure": {"cell": {"a": 5.694, "b": 5.74, "c": 9.883, "beta": 124.66}, "sites": [["Sr", "4e", 0.2557, 0.0318, 0.7513], ["In", "2a", 0, 0, 0], ["Mo", "2d", 0.5, 0, 0.5], ["O", "4e", 0.189, 0.0196, 0.2585], ["O", "4e", 0.2663, 0.6988, 0.0321], ["O", "4e", 0.3343, 0.2213, 0.0402]], "relaxed_in": "r²SCAN+U (U = 2.7 eV on Mo)", "starting_structure": "a calculated one from the Alexandria database"}, "values": {"electron_mass_mₑ": 3.5, "electron_masses_by_direction_mₑ": {"at 3° from a": 2.8, "along b": 2.8, "at 3° from the normal to the ab plane": 7.7}, "electron_density_of_states_mass_mₑ": 2.3, "effective_density_of_conduction_states_at_300_K_per_cm3": 8.5e+19, "conduction_bottom_at": "Γ", "distance_to_the_next_conduction_band_of_its_spin_eV": 0.0, "distance_to_the_conduction_bottom_of_the_other_spin_eV": 0.58, "hole_mass_mₑ": 4.5, "hole_masses_by_direction_mₑ": {"at 13° from the normal to the bc plane": 3.0, "along b": 3.7, "at 13° from c": 14}, "hole_density_of_states_mass_mₑ": 3.9, "effective_density_of_valence_states_at_300_K_per_cm3": 2e+20, "valence_top_at": "near k = (0.1, 0, −0.26)", "distance_to_the_next_valence_band_of_its_spin_eV": 0.01, "distance_to_the_valence_top_of_the_other_spin_eV": 1.79}, "ground_state": {"method": "r²SCAN+U", "program": "dft", "energy_above_hull_meV_per_atom": 8, "magnetic_order": "ferromagnetic"}, "notes_on_the_results": {"notes": ["The valence band comes within 0.02 eV of its top at Γ too."], "on_the_method": {"known_error": "We have no test on magnets or on bands as narrow as its electrons' and holes', whose masses depend strongly on the functional and the U, and whose real carriers often hop as small polarons."}}, "run_times": {"this_property": ["r²SCAN+U single point with band energies, 7 runs (20 atoms, 192 k-points, spin-polarised): from 21 s (bands at 1 k-point) to 65 s (bands at 320 k-points) on 16 vCPUs (AMD EPYC), summing to 5.0 min.", "BoltzTraP2, band interpolation and Boltzmann transport (20 atoms, 6 bands, 523 irreducible k-points): 30 s on 4 vCPUs (AMD EPYC).", "Together these used 82 vCPU-minutes."]}}